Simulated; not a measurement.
{"material": "amorphous SiO₂/largely crystalline HfO₂ with an oxide layer of Nd, at 3.6×10¹⁴ cations/cm²", "family": "thinner and thicker dipole layers between amorphous silica and largely crystalline hafnia", "design": {"dopant": "Nd", "codopant": null, "share": 50, "cations": 4}, "added_cations_1e14_per_cm2": {"Nd": 3.63}, "method": "Learned potentials made this structure. NEP89 quenched the two films, and PET-MAD relaxed them, and then, with every mass set to 25 u, melted the middle of the stack at 5000 K, held it at 3200 K for 4.5 ps, cooled it to 1400 K in 9 ps and then to 100 K, and relaxed it. r²SCAN in our DFT code at 500 eV (PAW, Γ point, dipole correction) then relaxed it for up to 12 steps, towards 0.12 eV/Å. Atoms tagged 0 stayed where the potentials put them, and those tagged 2 moved as one body. The undoped stacks' and crystalline oxides' values were calculated beforehand in our DFT code, with the same PAW files. A threshold shift is the vacuum step of a blank, which is the same stack with a layer of HfO₂, less this stack's. The learned potential is poor for open 4f shells, so it melted La in place of Nd, and only the DFT relaxation tells the two apart. There Nd is trivalent, with its 4f electrons held in the core, so their levels are left out of the gap. The blank's layer has as many cations as this one. What HSE06 adds to the blank is taken from a blank with eight. No cell was tested for whether bonds still join the silica to the hafnia.", "check_against_measurements": "At this dose the method failed its check. With La, Al and Y, mean shifts from the blank were 0.165 V off, where predicting no shift gives 0.166, though the three came out in the measured order. From the stack with no layer, which wasn't the check's zero, they were 0.05 V off. The measured values were interpolated or scaled from other doses, and the other elements and quantities are unchecked at this one. No measured shift was compared for Nd.", "limits": "There is no silicon channel, gate metal or fixed charge, and the layer was put at the interface by hand. The potentials have no explicit long-range electrostatics. PET-MAD's energies favour large dipoles more than r²SCAN's do, so it probably exaggerates differences between layers. The slab's free faces can set its gap. The melt's height is fixed by an assumed volume for each oxide, which the added thickness mostly repeats.", "note": "This is one small glass. Its step scatters from glass to glass by 0.6 to 1.2 V, depending on the layer, so only the mean of many is a prediction. A state's shares are as our DFT code divides it among the atoms, and another division would give other shares.", "caution": "Some of these results are doubtful; see the notes after them.", "zero_of_the_shifts": "The blank only adds HfO₂ to HfO₂, which should shift nothing, yet its vacuum step lies 0.21 ± 0.05 V from that of the stack with no layer, for an unknown cause. So the zero of these shifts is unsure by about that much, and those from the blank were mostly more negative than the measured ones.", "threshold_shift_of_all_cells_V": {"mean": -0.3, "standard_error": 0.073, "cells": 127, "mean_from_the_stack_with_no_layer": -0.086}, "r2SCAN": {"vacuum_step_hafnia_less_silica_eV": -0.343, "slab_gap_eV": 3.774, "highest_filled_state_shares": {"O": 0.93, "Si": 0.0, "Hf": 0.07, "Nd": 0.0}, "lowest_empty_state_shares": {"O": 0.54, "Si": 0.06, "Hf": 0.23, "Nd": 0.17}, "threshold_shift_V": -1.526, "largest_force_left_eV_per_angstrom": 0.792, "dopants": {"Nd": {"effective_coordination_number": 5.48, "oxygen_bond_angstrom": 2.415, "share_of_its_oxygens_on_Si": 0.57, "share_of_its_oxygens_on_Hf": 0.52}}, "Si_O_Si_bridges": 42, "oxygens_on_one_Si": 13, "O_O_bonds": 0}, "structure_from_the_learned_potentials": {"cell_angstrom": [10.5, 10.5, 28.0], "elements": "O O O O Si O O Si Si Si O O Si O O O O Si Si O O O O O Si Si O Si O O O O O Si Si Si O Si Si Si Si O O O O O O Si O O O O O O O O O O Si Si Si O O Si O O Si O O O Si O O O Hf O O Hf O O O Hf O O Hf O Hf Hf O O O O Hf Hf Hf O O O Hf Hf O O O O O O O Hf Hf Hf Hf O O Hf Hf O O O O Hf O O Hf Hf O Hf O Hf O O O Hf O O O O O O Hf O O O O O O O O Nd Nd Nd O O Nd O", "tags": "0100101111100111011011101001101010000000011100100110101000010000011011102121121212222122211211122112222222111111122211111211211212121212222212111111111111", "positions_angstrom": [[6.782, 2.084, 7.501], [9.144, 7.905, 11.016], [2.41, 1.189, 8.298], [6.141, 0.869, 5.261], [0.774, 5.616, 12.18], [6.708, 7.78, 6.529], [5.519, 7.19, 15.025], [0.137, 0.728, 11.499], [10.123, 4.904, 9.711], [4.222, 6.97, 14.084], [3.917, 4.072, 12.734], [4.824, 8.987, 5.382], [7.979, 6.825, 6.947], [5.546, 2.252, 11.955], [4.532, 6.149, 9.96], [0.774, 5.677, 10.559], [10.348, 5.186, 8.183], [2.459, 0.488, 9.759], [8.241, 7.168, 9.862], [9.706, 1.882, 7.903], [1.399, 1.323, 10.67], [3.39, 5.664, 14.782], [8.625, 5.579, 10.04], [5.014, 4.557, 7.698], [5.322, 0.75, 11.191], [10.426, 5.354, 6.567], [1.465, 5.712, 6.115], [9.13, 1.699, 14.201], [2.107, 9.435, 9.366], [2.702, 5.34, 8.393], [9.873, 3.456, 10.322], [10.083, 3.88, 6.011], [9.961, 1.597, 12.737], [9.359, 0.531, 8.738], [7.016, 2.098, 5.888], [4.957, 0.007, 5.989], [5.346, 5.989, 5.439], [6.513, 0.741, 8.358], [1.21, 9.049, 8.021], [5.143, 7.518, 6.049], [9.977, 2.309, 6.357], [6.701, 7.263, 10.389], [7.506, 7.174, 13.006], [8.674, 3.284, 14.17], [9.336, 6.486, 6.072], [7.905, 10.429, 8.376], [3.832, 0.563, 10.598], [2.366, 6.455, 7.266], [0.948, 1.643, 6.022], [4.801, 6.854, 12.509], [6.225, 1.083, 9.886], [7.331, 5.355, 7.137], [9.807, 8.199, 13.715], [8.602, 1.874, 5.548], [4.165, 3.616, 10.036], [1.222, 7.476, 7.811], [6.362, 3.542, 5.488], [3.753, 7.246, 6.912], [2.174, 0.802, 6.702], [5.582, 6.378, 11.181], [5.979, 4.816, 6.418], [10.334, 9.829, 8.297], [5.356, 10.391, 7.587], [4.13, 4.898, 9.014], [1.809, 9.721, 6.674], [1.552, 6.829, 12.833], [4.826, 3.665, 11.524], [3.577, 0.885, 5.881], [9.438, 0.666, 10.373], [6.093, 4.782, 11.463], [9.019, 7.34, 12.59], [8.545, 7.534, 8.267], [7.575, 5.617, 20.912], [5.77, 4.174, 18.098], [2.323, 6.736, 21.209], [0.581, 6.795, 16.931], [2.773, 4.375, 17.968], [9.325, 1.484, 21.21], [3.764, 9.734, 17.433], [7.573, 8.143, 20.72], [7.68, 9.712, 17.237], [4.073, 4.152, 22.309], [4.065, 2.896, 20.726], [5.824, 8.109, 22.672], [2.323, 1.487, 21.21], [1.2, 4.482, 15.58], [5.825, 6.735, 21.204], [4.072, 9.401, 22.307], [2.326, 5.302, 22.739], [2.511, 1.617, 19.128], [9.249, 7.184, 19.084], [0.57, 8.142, 20.723], [7.472, 8.076, 18.553], [9.183, 0.594, 17.29], [3.857, 2.856, 18.621], [5.826, 5.3, 22.733], [0.571, 2.893, 20.728], [5.839, 9.348, 18.894], [1.307, 8.733, 13.613], [5.824, 1.485, 21.209], [9.324, 2.857, 22.681], [2.321, 8.109, 22.678], [5.823, 0.049, 22.736], [2.324, 0.051, 22.737], [4.073, 0.37, 20.917], [7.573, 2.893, 20.725], [8.696, 4.224, 17.657], [2.29, 5.759, 16.754], [7.439, 3.056, 18.571], [3.28, 0.328, 15.724], [4.156, 8.139, 18.612], [4.054, 6.772, 17.111], [7.555, 6.87, 16.917], [0.573, 9.398, 22.308], [7.574, 9.397, 22.306], [9.324, 0.048, 22.737], [9.896, 1.363, 15.57], [2.319, 7.271, 19.008], [7.236, 1.757, 16.921], [5.768, 0.317, 17.542], [5.852, 6.868, 18.967], [7.574, 0.368, 20.919], [2.457, 3.859, 14.12], [5.878, 5.816, 16.801], [9.323, 8.106, 22.675], [0.468, 7.992, 18.558], [6.517, 4.553, 15.432], [7.575, 4.151, 22.305], [5.774, 1.66, 19.096], [9.323, 5.3, 22.735], [10.471, 9.723, 17.876], [0.574, 4.149, 22.312], [3.16, 2.063, 14.619], [5.823, 2.86, 22.677], [4.336, 1.796, 16.92], [0.574, 0.366, 20.918], [0.576, 5.615, 20.919], [2.322, 2.86, 22.682], [9.326, 6.734, 21.206], [4.065, 8.145, 20.723], [9.011, 1.611, 18.949], [4.073, 5.619, 20.918], [5.282, 0.023, 15.4], [1.107, 4.136, 12.716], [0.769, 9.895, 12.142], [9.654, 5.781, 12.625], [1.609, 9.996, 15.106], [5.985, 2.46, 14.915], [8.355, 3.681, 11.868], [9.236, 5.181, 15.852], [7.742, 0.875, 14.067], [3.311, 8.31, 14.091], [6.68, 9.118, 14.02], [5.77, 10.124, 12.184]]}, "structure_after_r2SCAN": {"cell_angstrom": [10.5, 10.5, 28.0], "elements": "O O O O Si O O Si Si Si O O Si O O O O Si Si O O O O O Si Si O Si O O O O O Si Si Si O Si Si Si Si O O O O O O Si O O O O O O O O O O Si Si Si O O Si O O Si O O O Si O O O Hf O O Hf O O O Hf O O Hf O Hf Hf O O O O Hf Hf Hf O O O Hf Hf O O O O O O O Hf Hf Hf Hf O O Hf Hf O O O O Hf O O Hf Hf O Hf O Hf O O O Hf O O O O O O Hf O O O O O O O O Nd Nd Nd O O Nd O", "tags": "0100101111100111011011101001101010000000011100100110101000010000011011102121121212222122211211122112222222111111122211111211211212121212222212111111111111", "positions_angstrom": [[6.782, 2.084, 7.501], [8.896, 7.862, 10.971], [2.41, 1.189, 8.298], [6.141, 0.869, 5.261], [0.36, 5.691, 12.153], [6.708, 7.78, 6.529], [5.138, 7.466, 14.733], [0.0, 0.767, 11.512], [9.951, 4.949, 9.674], [3.813, 7.21, 13.836], [3.781, 3.909, 12.768], [4.824, 8.987, 5.382], [7.979, 6.825, 6.947], [5.495, 2.278, 11.908], [4.531, 6.075, 10.016], [0.436, 5.893, 10.558], [10.348, 5.186, 8.183], [2.447, 0.462, 9.762], [8.045, 7.156, 9.766], [9.706, 1.882, 7.903], [1.354, 1.185, 10.726], [2.993, 5.868, 14.467], [8.394, 5.539, 9.921], [5.014, 4.557, 7.698], [5.314, 0.746, 11.161], [10.426, 5.354, 6.567], [1.465, 5.712, 6.115], [8.928, 1.872, 13.996], [2.114, 9.417, 9.355], [2.702, 5.34, 8.393], [9.788, 3.486, 10.242], [10.083, 3.88, 6.011], [9.806, 1.805, 12.587], [9.359, 0.531, 8.738], [7.016, 2.098, 5.888], [4.957, 0.007, 5.989], [5.346, 5.989, 5.439], [6.513, 0.741, 8.358], [1.21, 9.049, 8.021], [5.143, 7.518, 6.049], [9.977, 2.309, 6.357], [6.499, 7.329, 10.112], [6.884, 7.095, 12.493], [8.234, 3.358, 13.848], [9.336, 6.486, 6.072], [7.905, 10.429, 8.376], [3.816, 0.553, 10.601], [2.366, 6.455, 7.266], [0.948, 1.643, 6.022], [4.372, 6.957, 12.312], [6.216, 1.141, 9.868], [7.331, 5.355, 7.137], [9.02, 8.121, 13.676], [8.602, 1.874, 5.548], [4.088, 3.574, 10.013], [1.222, 7.476, 7.811], [6.362, 3.542, 5.488], [3.753, 7.246, 6.912], [2.174, 0.802, 6.702], [5.591, 6.503, 11.289], [5.979, 4.816, 6.418], [10.334, 9.829, 8.297], [5.356, 10.391, 7.587], [4.13, 4.898, 9.014], [1.809, 9.721, 6.674], [0.962, 6.892, 12.976], [4.694, 3.701, 11.519], [3.577, 0.885, 5.881], [9.356, 0.701, 10.348], [5.965, 4.784, 11.54], [8.497, 7.241, 12.426], [8.545, 7.534, 8.267], [7.154, 5.709, 20.379], [5.354, 4.299, 17.68], [1.902, 6.828, 20.676], [0.154, 7.057, 16.275], [2.417, 4.463, 17.414], [8.904, 1.576, 20.677], [3.417, 9.837, 16.958], [7.152, 8.235, 20.187], [7.142, 9.81, 16.524], [3.652, 4.244, 21.776], [3.644, 2.988, 20.193], [5.403, 8.201, 22.139], [1.902, 1.579, 20.677], [0.786, 4.642, 15.237], [5.404, 6.827, 20.671], [3.652, 9.494, 21.774], [1.905, 5.394, 22.206], [2.103, 1.697, 18.585], [8.846, 7.137, 18.558], [0.149, 8.234, 20.19], [7.153, 8.237, 17.991], [8.678, 0.759, 16.79], [3.458, 2.919, 18.072], [5.406, 5.393, 22.2], [0.15, 2.985, 20.195], [5.484, 9.454, 18.389], [0.656, 8.705, 13.794], [5.404, 1.577, 20.676], [8.903, 2.949, 22.148], [1.9, 8.201, 22.145], [5.402, 0.141, 22.202], [1.904, 0.143, 22.204], [3.652, 0.462, 20.384], [7.152, 2.985, 20.192], [8.257, 4.382, 17.219], [1.922, 5.97, 16.369], [7.016, 3.204, 18.106], [2.866, 0.247, 15.182], [3.804, 8.252, 18.127], [3.721, 6.861, 16.698], [7.25, 7.009, 16.367], [0.152, 9.49, 21.774], [7.153, 9.489, 21.773], [8.904, 0.14, 22.204], [9.716, 1.724, 15.375], [1.89, 7.331, 18.395], [6.841, 1.888, 16.464], [5.329, 0.411, 17.028], [5.542, 7.007, 18.439], [7.153, 0.46, 20.386], [2.107, 3.854, 13.944], [5.544, 5.918, 16.39], [8.902, 8.198, 22.142], [-0.014, 8.07, 18.058], [6.025, 4.658, 15.008], [7.154, 4.243, 21.772], [5.337, 1.765, 18.568], [8.902, 5.392, 22.202], [9.592, 9.692, 17.591], [0.153, 4.242, 21.779], [2.392, 1.925, 14.194], [5.402, 2.952, 22.144], [3.935, 1.894, 16.325], [0.153, 0.458, 20.384], [0.155, 5.707, 20.386], [1.902, 2.952, 22.149], [8.905, 6.826, 20.672], [3.644, 8.237, 20.19], [8.574, 1.72, 18.454], [3.652, 5.711, 20.385], [4.936, 0.12, 14.89], [0.886, 4.219, 12.492], [0.327, 9.924, 12.317], [9.191, 5.714, 12.572], [1.02, 9.92, 15.264], [5.74, 2.524, 14.496], [8.057, 3.578, 11.556], [8.952, 5.352, 15.46], [7.678, 0.861, 13.979], [2.835, 8.564, 13.946], [6.634, 9.213, 14.108], [5.842, 10.137, 12.132]]}, "notes_on_the_results": {"known_limit": "Where our DFT code holds a lanthanide's 4f shell in the core, it uses pslibrary's PAW files with an added f projector. That projector was set by agreement with VASP, so a repeat in VASP isn't wholly independent. "}, "run_times": ["melt and quench of 2 cells with the learned potential PET-MAD, 64 runs (154 atoms): 2,499 to 5,071 s each on 4 vCPUs (AMD EPYC, Intel Xeon).", "r²SCAN relaxation in our DFT code, 127 runs (154 atoms): 107 to 627 s each on 16 vCPUs (AMD EPYC, Intel Xeon).", "HSE06 single point in our DFT code, 4 runs (154 atoms): 523 to 857 s each on 16 vCPUs (AMD EPYC, Intel Xeon)."]}